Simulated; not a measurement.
{"formula": "LiUNpSe4", "space_group": "Imma", "property": "Bader charges", "method": {"name": "r²SCAN+rVV10, with Bader's analysis of the density", "program": "our DFT code", "known_error": "In our tests on over 100 crystals, our DFT code's and VASP's mean charges of an element differed by 0.01 e in the median, and by about 0.3 e at most, in perchlorates, where our DFT code's match a calculation with all the electrons."}, "notes": ["A Bader charge is not an oxidation state: in a salt it's usually smaller, and in an alloy it also counts how the atoms share the space.", "Our own script averages the atoms' charges, and gives any maximum of the density on a bond between two like atoms of a non-metal or metalloid to those atoms.", "Electrons between the atoms, as in an electride, count as an atom's unless the density has a maximum there.", "The values leave out spin–orbit coupling.", "The remaining notes are on the crystal's structure and ground state.", "A partly filled 5f shell has several states in r²SCAN, and a calculation can end in one that is up to 0.1 eV per atom above the lowest, with another gap and another ranking of the magnetic orders.", "The ground state's moments on uranium and neptunium are the spins alone, without the orbital moments that spin–orbit coupling brings. The real moments on uranium and neptunium, and their order, may be quite different, or they may vanish.", "r²SCAN puts the filled 5f levels of uranium and neptunium too high and the empty ones too low, which can close a gap, and then makes its magnetic order unreliable.", "r²SCAN+rVV10 can give a metal moments that are too large, or that the real one lacks, and can choose the wrong order."], "values": {"mean_charges_e": {"Li": 0.9, "U": 1.97, "Np": 1.81, "Se": -1.17}, "mean_basin_volumes_Å3": {"Li": 4.4, "U": 21.0, "Np": 21.6, "Se": 39.1}}, "structure": {"cell": {"a": 8.342, "b": 8.339, "c": 11.743}, "sites": [["Li", "4e", 0, 0.25, 0.6217], ["U", "4c", 0.25, 0.25, 0.25], ["Np", "4a", 0, 0, 0], ["Se", "8h", 0, 0.0149, 0.2479], ["Se", "8i", 0.2427, 0.25, 0.0091]], "relaxed_in": "r²SCAN+rVV10", "starting_structure": "a calculated one from the Alexandria database"}, "ground_state": {"method": "r²SCAN+rVV10", "program": "our DFT code", "energy_above_hull_meV_per_atom": null, "magnetic_order": "ferromagnetic"}, "notes_on_the_results": {"notes": ["The remaining notes are on the crystal's structure and ground state.", "Spin–orbit coupling takes the ground state's density of states at the Fermi level from 0.18 to 0.22 per eV per atom. The coupling's change in the states at the Fermi level is only rough, above all near a band's edge, since its tetrahedra aren't corrected for the bands' curvature. The states vary steeply with energy near the Fermi level, so their average can be far from the density at that level itself.", "Spin–orbit coupling's changes are from two runs, with it and without it. The run without it is a repeat from larger moments, since a first one ended in another state. The run without it has the ground state's energy to within 3 meV per atom, and no repeat with it ended clearly lower, though a few starts can't rule out a lower state."]}, "run_times": {"this_property": ["Our DFT code, r²SCAN+rVV10 single point with Bader charges (14 atoms, 6×6×6 k-mesh, spin-polarised): 20 min on 16 vCPUs (Intel Xeon)."]}}